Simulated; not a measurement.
{"formula": "Ni7GaB2", "space_group": "I4/mmm", "property": "optical response and colour of a metal", "method": {"name": "r²SCAN", "program": "dft", "known_error": "In our tests on 21 metals, its reflectance near 633 nm missed the measured one by 4 percentage points in the median, but by 19 to 28 in copper, TiN and AuAl₂, and in an earlier test by 38 in VN."}, "notes": ["The spectrum is that of independent particles, without local fields or spin–orbit coupling. The free electrons' damping isn't calculated, but taken as 0.1 eV. The transitions between bands are smeared by 0.1 eV, and their lifetimes, which would smooth peaks and dips, are left out.", "A reflectance is a flat surface's at normal incidence, and the colour is that of its mirror reflection in daylight. They and ε are means over polarisations. The film is free-standing and has that mean ε, and the sunlight is AM1.5G. The sphere is far smaller than the wavelength, and a value for a range is a mean over photon energy.", "These are the figures of the magnetic order that is given, and can change much with that order. The plasma energy and colour can be far off if the moments are false.", "The lowest plasmon is taken as the first energy at which ε₁ rises through zero with an ε₂ under 2, or under 5 if that zero is sharp. The strongest peak of energy loss can lie far higher. Over 8 eV ε₁ often grazes zero, so the plasmon can be many eV wide, and another zero could have counted. Its energy hasn't been tested against measurement."], "caution": "The crystal's structure or ground state is in some doubt; see the notes after the results.", "structure": {"cell": {"a": 3.436, "c": 16.918}, "sites": [["Ni", "2a", 0, 0, 0], ["Ni", "4d", 0, 0.5, 0.25], ["Ni", "8g", 0, 0.5, 0.1093], ["Ga", "2b", 0, 0, 0.5], ["B", "4e", 0, 0, 0.1787]], "relaxed_in": "r²SCAN", "starting_structure": "a calculated one from the Alexandria database"}, "values": {"unscreened_plasma_energy_of_free_electrons_eV": 3.34, "least_unscreened_plasma_energy_over_polarisations_eV": 2.68, "polarisation_of_plasmon_and_onset": "across c", "lowest_plasmon_eV": 18.3, "interband_onset_eV": null, "reflectance_percent": {"450 nm": 56, "550 nm": 59, "633 nm": 60, "650 nm": 62}, "permittivity_at_633_nm": {"ε1": -5.7, "ε2": 22}, "interband_ε2": {"0.5 eV": 71, "0.75 eV": 74, "1 eV": 53, "1.25 eV": 38, "1.5 eV": 33, "2 eV": 21, "3 eV": 12, "5 eV": 7.8}, "plasmonic_quality_−ε1/ε2_at_633_nm": 0.26, "colour_CIELAB": {"L*": 81, "a*": 0, "b*": 3, "C*": 3}, "sunlight_absorbed_by_an_opaque_piece_percent": 37, "daylight_through_a_10_nm_film_percent": 21, "width_of_hyperbolic_range_eV": 0.0, "absorption_of_a_small_sphere_in_water_um2_per_um3": {"400 to 700 nm": 16, "700 to 1350 nm": 4.0}, "mean_interband_ε2_from_800_to_2500_nm": 54}, "ground_state": {"method": "r²SCAN", "program": "dft", "energy_above_hull_meV_per_atom": 62, "magnetic_order": "ferromagnetic", "kind_of_order_is_decided_in_this_method": false}, "notes_on_the_results": {"notes": ["The free electrons' plasma energy is 3.34 eV (3.6 across c and 2.7 along c). The plasmon is given for light polarised across c, where the crystal conducts best. That polarisation's ε₁ first rises through zero at 0.49 eV, but with an ε₂ of 80 that is too damped to count as a plasmon. The lowest zero that is sharp, or has little loss, is the plasmon at 18.30 eV.", "For light polarised across c, the ε₂ of the transitions between bands is already over 1 at 0.3 eV, the lowest energy that is looked at, so no onset is given. A clear window, in which it stays under 1 just above the plasmon, is looked for only where the plasmon lies under 5 eV.", "At 633 nm, depending on the polarisation, it reflects 61% across c and 59% along c, a contrast of 2 points.", "The absorption of a small sphere of it in water has no strong, clear peak between 0.5 and 5 eV, but rises to 65 μm² per μm³ by 5 eV. The sphere's plasmon needs ε₁ near −3.5 and a small ε₂.", "From 5.13 eV to 5.36 eV, ε₁ is negative for one polarisation and positive for another, and that is the widest of several such stretches. But to count as hyperbolic it has to be larger in size than ε₂ in both, and no such range is 0.05 eV wide. Within that stretch it comes nearest at 5.24 eV, where ε is −2.4 + 7.4i across c and 0.52 + 7.2i along c.", "The remaining notes are on the crystal's structure and ground state.", "The magnetic order is undecided, since the lowest states are too close to rank with confidence. DFT often gives a metal weak moments that the real one lacks, so this one's may not be real."]}, "run_times": {"this_property": ["r²SCAN single point with independent-particle optics (10 atoms, 800 k-points, 400-point k-mesh for the optics, 144 bands, k·p interpolation between the k-points, spin-polarised): 3.0 min on 4 vCPUs (AMD EPYC)."]}}